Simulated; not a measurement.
{"formula": "Ba2Rh5Ge4", "space_group": "Fmmm", "property": "plasma frequency and Fermi velocity", "method": {"name": "r²SCAN", "program": "The DFT code and BoltzTraP2 26.3.1", "known_error": "In our tests on 28 metals, its plasma frequencies missed the measured ones by 13% in the median and were mostly too high, most of all in the magnets Fe and FeSn, at 1.7 and 2.6 times the measured."}, "notes": ["BoltzTraP2 interpolated the bands from 1144 irreducible k-points. The sums over the Fermi surface are at 300 K, without spin–orbit coupling. The plasma frequency is Drude's, unscreened. All electrons are taken to have one mean free path λ, which isn't calculated. Correlations that make electrons heavier are left out."], "structure": {"cell": {"a": 5.882, "b": 10.523, "c": 14.124}, "sites": [["Ba", "8i", 0, 0, 0.3685], ["Rh", "4a", 0, 0, 0], ["Rh", "8e", 0.25, 0.25, 0], ["Rh", "8f", 0.25, 0.25, 0.25], ["Ge", "16m", 0, 0.1646, 0.1272]], "relaxed_in": "r²SCAN", "starting_structure": "a calculated one from the Alexandria database"}, "values": {"plasma_frequency_eV": 3.06, "rms_fermi_velocity_1e5_m_per_s": 3.7, "resistivity_times_mean_free_path_1e-16_ohm_m2": 21.3, "lowest_plasma_frequency_eV": 1.89, "highest_plasma_frequency_eV": 4.46, "resistivity_times_mean_free_path_along_best_axis_1e-16_ohm_m2": 11.0, "resistivity_times_mean_free_path_along_worst_axis_1e-16_ohm_m2": 43.7}, "ground_state": {"method": "r²SCAN", "program": "dft", "energy_above_hull_meV_per_atom": 44, "magnetic_order": "none"}, "notes_on_the_results": {"notes": ["The plasma frequency is 4.46 eV along c, 2.17 along b and 1.89 along a, with a root mean square of 3.06. On their own k-mesh, these sums have 0.52 states per eV and atom at the Fermi level.", "The resistivity times λ is 11.0 × 10⁻¹⁶ Ω m² along c, 37.2 along b and 43.7 along a, with a harmonic mean of 21.3."]}, "run_times": {"this_property": ["r²SCAN single point with band energies, 7 runs (11 atoms, 240 k-points): from 11 s (bands at 77 k-points) to 40 s (bands at 1,144 k-points) on 16 vCPUs (AMD EPYC), summing to 3.1 min.", "BoltzTraP2, band interpolation and Boltzmann transport, 4 runs (11 atoms, 5 bands): from 3 s (77 irreducible k-points) to 9 s (1,144 irreducible k-points) on 4 vCPUs (AMD EPYC), summing to 20 s.", "Together these used 51 vCPU-minutes."]}}